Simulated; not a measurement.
{"formula": "Ba3CdTe2O9", "space_group": "P-3m1", "property": "orbital make-up of the electronic states", "method": {"name": "r²SCAN, with Löwdin's projections of the states", "program": "our DFT code", "known_error": "In our tests on 61 crystals, our DFT code and VASP agreed within 0.05 eV on a centre and 1 point on a share nine times in ten, but another choice of orbitals often changes a share by 10 to 60% of itself, and typically moves a centre by 0.1 eV, or by 0.3 for an early metal's d and 0.7 for a metal's p."}, "notes": ["Our DFT code projects the states on free atoms' orbitals, made orthogonal by Löwdin's method, and our own script averages over energy, so counts and shares are approximate.", "A shell's centre is the mean energy of the middle 80% of its filled states, over all its element's atoms, and its marks are the means around their 10% and 90% points. Its count includes its share of the bonds, so a formally empty shell has one too.", "What a shell has below the lowest energy that is counted, as in the 2s bands of N, O and F, is left out, so its count can be short.", "In our tests against measurement (in arXiv:1505.05245 and arXiv:2007.11150), r²SCAN put the d states of Zn and Cd 1.6 to 3.2 eV too high.", "Densities of states are of both spins, and are converged to about 5%, except beside narrow peaks and in dips. Those at the Fermi level are averaged over about 0.1 eV, so beside a steep edge they take in its tail.", "The rest of the states lies in shells that aren't named, such as most elements' outer s, or in no orbital, as between the atoms. Most metals' empty p shells aren't projected on, so their neighbours' counts and shares take in part of that weight.", "The empty d shell of Ba is projected on for the shares, and not for the counts.", "The d shell of Ba is wide enough to take in part of the neighbours' states, so its weight at the Fermi level can be too high.", "These states are calculated without spin–orbit coupling, which would split Ba 5p and Te 5p."], "caution": "The crystal's structure or ground state is in some doubt; see the notes after the results.", "values": {"filled_shells": {"Ba 5p": {"electrons_per_atom": 5.9, "centre_eV": -13.51, "lower_mark_eV": -13.7, "upper_mark_eV": -13.0}, "Cd 4d": {"electrons_per_atom": 9.9, "centre_eV": -9.12, "lower_mark_eV": -9.6, "upper_mark_eV": -7.1}, "Te 5s": {"electrons_per_atom": 1.1, "centre_eV": -10.11, "lower_mark_eV": -13.3, "upper_mark_eV": -1.2}, "Te 5p": {"electrons_per_atom": 1.5, "centre_eV": -7.26, "lower_mark_eV": -9.1, "upper_mark_eV": -4.0}, "O 2p": {"electrons_per_atom": 5.1, "centre_eV": -4.54, "lower_mark_eV": -7.6, "upper_mark_eV": -3.3}}, "states_at_the_fermi_level_per_eV_per_atom": 0.013, "mean_states_per_eV_per_atom_in_ranges_from_the_fermi_level": {"−1.5 to 0 eV": 0.053, "−0.3 to 0 eV": 0.013, "0 to 0.3 eV": 0.037, "0 to 1.5 eV": 0.087}, "shares_at_the_fermi_level_percent": {"O 2p": 52, "Te 5s": 26, "Te 5p": 9, "Cd 4d": 1, "Ba 5d": 1, "the rest": 10}, "states_at_the_fermi_level_per_eV_per_atom_of_its_element": {"Ba 5d": 0.0, "Cd 4d": 0.002, "Te 5s": 0.025, "Te 5p": 0.009, "O 2p": 0.011}}, "structure": {"cell": {"a": 5.998, "c": 7.306}, "sites": [["Ba", "1a", 0, 0, 0], ["Ba", "2d", "1/3", "2/3", 0.3334], ["Cd", "1b", 0, 0, 0.5], ["Te", "2d", "1/3", "2/3", 0.8279], ["O", "3e", 0.5, 0, 0], ["O", "6i", 0.1781, 0.8219, 0.6778]], "relaxed_in": "r²SCAN", "starting_structure": "a calculated one from the Alexandria database"}, "ground_state": {"method": "r²SCAN", "program": "our DFT code", "energy_above_hull_meV_per_atom": 87, "magnetic_order": "none"}, "notes_on_the_results": {"notes": ["Energies are from the Fermi level, and states are counted down to −12 eV, or −17 for Ba 5p, Cd 4d and Te 5s. A shell may have gaps between its marks, so its centre is a mean and needn't be a level. Weight in a distant band can pull a mark far out, and the centre too.", "Within 1.5 eV of the Fermi level the density of states, per eV and atom and averaged over about 0.1 eV, is highest (0.18) at +0.40 eV. It stays above half of that from +0.23 to +0.88 eV. Within 1.5 eV of the Fermi level it is lowest (0.006) at −0.05 eV.", "The remaining notes are on the crystal's structure and ground state.", "The ground state's bands, in r²SCAN, touch or overlap only slightly, and that functional can close a real gap."]}, "run_times": {"this_property": ["Our DFT code, r²SCAN single point with density of states, 2 runs (15 atoms, 245 k-points, 1,521-point k-mesh for the density of states): 33 to 39 s each on 16 vCPUs (Intel Xeon).", "Of these, the runs added for the analysis of the shells (methods run: r²SCAN) used 10 vCPU-minutes.", "Of these, the runs added for the analysis of the Fermi level (methods run: r²SCAN) used 8.8 vCPU-minutes.", "A calculation may also rest on runs that weren't added for it."]}}